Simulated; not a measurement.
{"formula": "La2Ni2Zn", "space_group": "Cmmm", "property": "relaxed structure and formation energy", "method": {"name": "r²SCAN", "program": "dft", "known_error": "On alloys and other crystals with few anions or none in our tests, it missed measured formation enthalpies by 0.05 eV per atom and volumes by 1.5% on average. Its competing phases and elements may have used any of our builds. Put on one zero, their energies agreed within 0.13 meV per atom in nine of ten, but about one magnetic run in fifty ended in another state."}, "notes": ["A learned potential took the relaxation's first steps, and DFT finished it. No distortion of lower symmetry was looked for, except any that an order of spins or orbitals brings, so the crystal may be unstable against one.", "The hull is built from a list of measured and predicted phases of these elements, in the same method. Most of those were relaxed by a learned potential and then loosely by DFT, which in a few left the potential's cell as it was.", "In our tests the cohesive energies of 22 transition metals missed by 0.4 eV per atom on average, and a compound carries its elements' errors in proportion.", "The states at the Fermi level are averaged over about 0.1 eV.", "The formation energy is relative to double hcp La, ferromagnetic fcc Ni and hcp Zn."], "structure": {"cell": {"a": 3.995, "b": 13.82, "c": 3.876}, "sites": [["La", "4i", 0, 0.1309, 0], ["Ni", "4j", 0, 0.3034, 0.5], ["Zn", "2c", 0.5, 0, 0.5]], "relaxed_in": "r²SCAN", "before_relaxation": {"source": "a guess, made by putting other elements into another crystal's structure, and relaxing or resizing it with learned potentials", "space_group": "Cmmm", "cell": {"a": 3.982, "b": 13.939, "c": 3.873}, "sites": [["La", "4i", 0, 0.1321, 0], ["Ni", "4j", 0, 0.3039, 0.5], ["Zn", "2c", 0.5, 0, 0.5]]}}, "values": {"formation_energy_eV_per_atom": -0.314, "energy_above_hull_meV_per_atom": 7, "cohesive_energy_eV_per_atom": 4.04, "band_gap_eV": 0.0, "states_at_fermi_level_per_eV_per_atom": 0.77, "unenhanced_sommerfeld_coefficient_mJ_per_K2_per_mol_of_atoms": 1.8, "density_g_per_cm3": 7.15, "volume_Å3_per_atom": 21.4, "magnetic_order": "none", "dimensions_of_bonding": 3, "is_polar": false, "nearest_neighbours_Å": {"Ni–Ni": 2.48, "Ni–Zn": 2.72, "La–Ni": 2.93}, "neighbours": {"La": "6 Ni (4 at 2.93 and 2 at 3.07 Å), 4 Zn at 3.32 Å and 5 La (1 at 3.62, 2 at 3.85 and 2 at 3.88 Å)", "Ni": "2 Ni at 2.48 Å, 1 Zn at 2.72 Å and 6 La (4 at 2.93 and 2 at 3.07 Å)", "Zn": "2 Ni at 2.72 Å (180° apart) and 8 La at 3.32 Å"}, "shortest_distances_of_other_pairs_Å": {"Zn–Zn": 3.88}, "lowest_mixture_of_other_formulas": [{"formula": "La3Ni4Zn2", "space_group": "C2/m", "share_of_atoms": 0.548, "formation_energy_eV_per_atom": -0.342, "structure_is_from": "OQMD"}, {"formula": "LaNi", "space_group": "Cmcm", "share_of_atoms": 0.243, "formation_energy_eV_per_atom": -0.264, "structure_is_from": "the Materials Project"}, {"formula": "La11Ni4Zn9", "space_group": "Cmmm", "share_of_atoms": 0.209, "formation_energy_eV_per_atom": -0.332, "structure_is_from": "Alexandria"}], "energy_above_that_mixture_meV_per_atom": 7}, "notes_on_the_results": {"notes": ["Another structure of this formula, one from the Materials Project in space group Immm, lies 4 meV per atom below the crystal, which counts as a tie, and its volume is about 5% smaller.", "The relaxed crystal is itself among the listed phases, one built by analogy with a form of La₂Ni₂Cd.", "No lower state came from starting with parallel or opposed spins."]}, "run_times": {"relaxation_and_ground_state": ["The learned potential PET-OMat, first guess at the structure, which DFT may not use (5 atoms): 7 s on 4 vCPUs (Intel Xeon).", "r²SCAN single point, 11 runs: from 8 s (5 atoms, 320 k-points, light settings) to 34 s (5 atoms, 320 k-points, spin-polarised, light settings) on 4 vCPUs, summing to 3.7 min.", "r²SCAN single point (10 atoms, 192 k-points, spin-polarised, light settings): 10 s on 16 vCPUs (AMD EPYC).", "r²SCAN relaxation (5 atoms, 336 k-points, 5 steps): 25 s on 4 vCPUs (Intel Xeon).", "r²SCAN single point with band energies (5 atoms, 400 k-points, bands at 351 k-points): 27 s on 4 vCPUs (Intel Xeon).", "Together these used 21 vCPU-minutes."]}}